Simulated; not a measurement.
{"formula": "Na2Cr2O7", "space_group": "P-1", "property": "surface energy and band edges", "of": {"face": "(1 0 1)", "termination": "O, with NaO2 at 0.24 Å beneath it as cut"}, "method": {"name": "r²SCAN on a slab, with HSE06 for the band edges that are marked so", "program": "dft", "known_error": "In our tests on ten faces, ionisation energies were on average 0.4 eV off in HSE06 and 0.8 in r²SCAN, and up to 1.1 and 1.7 too low (MgO), and seven faces' affinities 0.3 and 0.4 eV off on average, and up to 0.9 and 1.2; the surface energy is untested."}, "notes": ["The band edges are the crystal's own, and leave out the face's states in the gap.", "The cut breaks 12.5 Na–O (2.36 to 2.62 Å) bonds per nm², for the two new faces together.", "The slab is bare and stoichiometric. A learned potential (PET-OMat) chose its cut and starting positions, from which r²SCAN relaxed it, with its middle held. A reconstruction may have been missed.", "The remaining notes are on the crystal's structure and ground state.", "In a chromate or an alkali metal's vanadate, the gap in r²SCAN can be too wide, as four were by 15 to 23% in our tests."], "values": {"surface_energy_J_per_m2": 0.19, "ionisation_energy_eV": 7.69, "electron_affinity_eV": 4.86, "ionisation_energy_hse06_eV": 8.49, "electron_affinity_hse06_eV": 4.46, "gap_at_face_eV": 2.72, "filled_surface_states_above_valence_top_eV": 0.11, "tensile_surface_stress_averaged_over_directions_N_per_m": 0.2, "outer_atoms_move_out_from_slab_middle_A": {"O": 0.03}}, "structure": {"cell": {"a": 7.698, "b": 9.252, "c": 9.936, "alpha": 75.97, "beta": 70.97, "gamma": 70.38}, "sites": [["Na", "2i", 0.0254, 0.0982, 0.2382], ["Na", "2i", 0.033, 0.2663, 0.8547], ["Na", "2i", 0.4682, 0.7897, 0.3194], ["Na", "2i", 0.473, 0.3921, 0.2788], ["Cr", "2i", 0.1719, 0.5899, 0.5813], ["Cr", "2i", 0.2059, 0.1565, 0.4915], ["Cr", "2i", 0.2979, 0.3735, 0.0343], ["Cr", "2i", 0.3207, 0.9091, 0.9478], ["O", "2i", 0.0723, 0.3337, 0.4125], ["O", "2i", 0.0929, 0.1206, 0.6578], ["O", "2i", 0.1164, 0.311, 0.0603], ["O", "2i", 0.1442, 0.8637, 0.9327], ["O", "2i", 0.2062, 0.4154, 0.664], ["O", "2i", 0.2265, 0.0223, 0.4049], ["O", "2i", 0.2296, 0.6956, 0.6575], ["O", "2i", 0.2392, 0.5248, 0.1095], ["O", "2i", 0.2933, 0.914, 0.114], ["O", "2i", 0.3012, 0.5926, 0.4164], ["O", "2i", 0.3304, 0.0753, 0.8537], ["O", "2i", 0.3988, 0.4066, 0.8658], ["O", "2i", 0.4102, 0.1793, 0.4748], ["O", "2i", 0.4664, 0.2324, 0.1197]], "relaxed_in": "r²SCAN", "starting_structure": "a calculated one from the Materials Project", "slab": {"atoms": 132, "thickness_A": 19.4, "surface_cell": {"a": 9.25, "b": 10.4, "gamma": 91.0}}}, "ground_state": {"method": "r²SCAN", "program": "dft", "energy_above_hull_meV_per_atom": 0, "magnetic_order": "none"}, "run_times": {"this_property": ["The learned potential PET-OMat, first guess at the structure, which DFT may not use (44 atoms): 17 s on 4 vCPUs (AMD EPYC).", "The learned potential PET-OMat, screening and relaxations of candidate slabs, 4 runs: from 2.9 min (at most 128 atoms, 1 face) to 18 min (at most 200 atoms, 8 faces) on 16 vCPUs, summing to 35 min.", "r²SCAN relaxation in a fixed cell, 10 runs (cell with vacuum): from 59 s (88 atoms, 4 k-points, 5 steps) to 3.2 min (132 atoms, 6 k-points, 8 steps) on 16 vCPUs, summing to 17 min.", "r²SCAN single point, 18 runs: from 15 s (44 atoms, 3×3×3 k-mesh) to 3.1 min (132 atoms, 6 k-points, cell with vacuum) on 16 vCPUs, summing to 20 min.", "r²SCAN single point with band energies, 7 runs: from 13 s (44 atoms, 18 k-points, bands at 1 k-point) to 10 min (132 atoms, 9 k-points, bands at 17 k-points, cell with vacuum) on 16 vCPUs (Intel Xeon), summing to 23 min.", "HSE06 single point with band energies (44 atoms, 18 k-points, bands at 2 k-points): 52 s on 32 vCPUs (Intel Xeon).", "HSE06 single point, 4 runs (88 atoms, 4 k-points, cell with vacuum): 2.0 to 7.0 min each on 16 vCPUs, summing to 16 min.", "Together these used 30 vCPU-hours.", "These runs were for 5 cuts of its faces together."]}}